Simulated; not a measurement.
{"formula": "Sr2CaGaO", "space_group": "P4/mmm", "property": "relaxed structure and formation energy", "method": {"name": "r²SCAN+rVV10", "program": "dft"}, "notes": ["A learned potential took the relaxation's first steps, and DFT finished it. No distortion of lower symmetry was looked for, except any that an order of spins or orbitals brings, so the crystal may be unstable against one.", "The hull is built from a list of measured and predicted phases of these elements, in the same method. Most of those were relaxed by a learned potential and then loosely by DFT, which in a few left the potential's cell as it was.", "The states at the Fermi level are averaged over about 0.1 eV.", "Our list of phases has no other structure of this formula, so none was compared."], "caution": "Some of these results are doubtful; see the notes after them.", "values": {"formation_energy_eV_per_atom": -1.449, "energy_above_hull_meV_per_atom": 70, "cohesive_energy_eV_per_atom": 3.85, "band_gap_eV": 0.0, "states_at_fermi_level_per_eV_per_atom": 0.32, "unenhanced_sommerfeld_coefficient_mJ_per_K2_per_mol_of_atoms": 0.75, "density_g_per_cm3": 4.02, "volume_Å3_per_atom": 24.88, "magnetic_order": "antiferromagnetic", "kind_of_order_is_decided_in_this_method": true, "net_moment_μB_per_formula_unit": 0.0, "dimensions_of_bonding": 3, "is_polar": false, "nearest_neighbours_Å": {"Ca–O": 2.31, "Sr–O": 2.6, "Sr–Ga": 3.47}, "neighbours": {"Sr": "2 O at 2.60 Å (180° apart), 4 Ca at 3.47 Å and 4 Ga at 3.47 Å", "Ca": "2 O at 2.31 Å (180° apart), 8 Sr at 3.47 Å and 4 Ga at 3.67 Å", "Ga": "8 Sr at 3.47 Å and 4 Ca at 3.67 Å [cuboctahedron]", "O": "2 Ca at 2.31 Å (180° apart) and 4 Sr at 2.60 Å [OCa₂Sr₄ octahedron]"}, "shortest_distances_of_other_pairs_Å": {"Sr–Sr": 3.67}, "lowest_mixture_of_other_formulas": [{"formula": "Sr8Ga7", "space_group": "P2_13", "share_of_atoms": 0.429, "formation_energy_eV_per_atom": -0.483, "structure_is_from": "the Materials Project"}, {"formula": "CaO", "space_group": "Fm-3m", "share_of_atoms": 0.4, "formation_energy_eV_per_atom": -3.28, "structure_is_from": "the Materials Project"}, {"formula": "Sr", "share_of_atoms": 0.171}], "energy_above_that_mixture_meV_per_atom": 70}, "structure": {"cell": {"a": 5.192, "c": 4.615}, "sites": [["Sr", "2e", 0, 0.5, 0.5], ["Ca", "1a", 0, 0, 0], ["Ga", "1c", 0.5, 0.5, 0], ["O", "1b", 0, 0, 0.5]], "relaxed_in": "r²SCAN+rVV10", "before_relaxation": {"source": "a calculated one from the Alexandria database", "space_group": "P4/mmm", "cell": {"a": 5.255, "c": 4.671}, "sites": [["Sr", "2e", 0, 0.5, 0.5], ["Ca", "1a", 0, 0, 0], ["Ga", "1c", 0.5, 0.5, 0], ["O", "1b", 0, 0, 0.5]]}}, "notes_on_the_results": {"notes": ["The formation energy is relative to fcc Sr (ferromagnetic in r²SCAN+rVV10, unlike the real metal; the moments lower that metal by about 8 meV per Sr atom), fcc Ca, α-Ga and O₂ molecules.", "Only some starts reach its moments, and DFT often gives such a metal moments that the real one lacks, so this one's may not be real."], "on_the_method": {"known_error": "On compounds with a large volume per atom in our tests, it missed measured formation enthalpies by 0.06 eV per atom and volumes by 1.7% on average. Its competing phases and elements may have used any of our builds. Put on one zero, their energies agreed within 0.13 meV per atom in nine of ten, but about one magnetic run in fifty ended in another state."}}, "run_times": {"relaxation_and_ground_state": ["The learned potential PET-MAD, first guess at the structure, which DFT may not use (5 atoms): 11 s on 4 vCPUs (AMD EPYC).", "r²SCAN+rVV10 single point, 12 runs: from 4 s (5 atoms, 250 k-points, light settings) to 24 s (10 atoms, 128 k-points, spin-polarised, light settings) on 4 vCPUs, summing to 2.1 min.", "r²SCAN+rVV10 single point (10 atoms, 384 k-points, spin-polarised): 8 s on 16 vCPUs (AMD EPYC).", "r²SCAN+rVV10 relaxation (5 atoms, 288 k-points, 5 steps): 11 s on 4 vCPUs (AMD EPYC).", "r²SCAN+rVV10 single point with band energies (10 atoms, 384 k-points, bands at 108 k-points, spin-polarised): 16 s on 16 vCPUs (AMD EPYC).", "Together these used 16 vCPU-minutes."]}}